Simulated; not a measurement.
{"formula": "Rb2(OH)Br", "space_group": "P2_1/m", "property": "point defect", "of": {"defect": "Yb on Rb's site", "site_is_one_of": [["Rb", "2e", 0.207, 0.25, 0.3831], ["Rb", "2e", 0.2175, 0.25, 0.9643]]}, "method": {"name": "r²SCAN+rVV10 supercell at one k-point, searched from several starting structures in PBEsol, corrected for its size, and set against HSE06's band edges", "program": "VASP 6.6.1, with our DFT code for the band edges and the permittivity, and pydefect 0.10.1 for the correction", "known_error": "Levels of a 4f shell weren't checked against measurement, but in r²SCAN Eu's lay 1.1 and 2.9 eV nearer the valence band, in two crystals, than an empirical model of spectra puts them; formation energies were 0.5 eV off for Schottky and Frenkel pairs, nearly all in halides, and a like calculation of neutral oxygen vacancies was 0.8 eV off."}, "notes": ["Charges from +2 to −1 were calculated, in a supercell of 50 atoms whose images lie 10.3 Å apart. There, at one mean-value k-point, away from Γ, VASP relaxed 14 defect structures with PBEsol, and then, with r²SCAN+rVV10, the best at each charge that the defect held. A relaxation stops, often at its first step in the second functional, once it is predicted to gain under 4 meV more in the first or 8 meV in the second, and that gain is counted. One that runs out of steps may have up to 50 meV left. The size correction (after Kumagai and Oba) uses a static permittivity of 4.9 to 6.2 by axis.", "Only the nearest neighbours are listed, so longer bonds may be left out.", "The remaining notes are on the crystal's structure and ground state.", "The gap in r²SCAN+rVV10 is typically 20 to 30% too narrow, by our tests."], "caution": "Some of these results are doubtful; see the notes after them.", "structure": {"cell": {"a": 6.848, "b": 4.43, "c": 8.845, "beta": 108.38}, "sites": [["Rb", "2e", 0.207, 0.25, 0.3831], ["Rb", "2e", 0.2175, 0.25, 0.9643], ["O", "2e", 0.808, 0.25, 0.8291], ["H", "2e", 0.6595, 0.25, 0.7886], ["Br", "2e", 0.6764, 0.25, 0.3016]], "relaxed_in": "r²SCAN+rVV10", "starting_structure": "a calculated one from the Materials Project"}, "values": {"stable_charges": null, "transition_levels": null, "formation_energy_with_fermi_level_at_valence_band_top_eV": null, "formation_energy_with_fermi_level_in_mid_gap_eV": null}, "ground_state": {"method": "r²SCAN+rVV10", "program": "our DFT code", "energy_above_hull_meV_per_atom": 9, "magnetic_order": "none"}, "notes_on_the_results": {"notes": ["The band edges are HSE06's, by our DFT code, 5.0 eV apart. Aligned by the mean electrostatic potential, HSE06's valence-band top lies 0.76 eV below r²SCAN+rVV10's, and its conduction-band bottom 0.30 eV above r²SCAN+rVV10's, whose gap is 3.99 eV with the supercell's settings. Unless it is said below, a deep level stays put while those edges move, so its depth changes by that edge's shift.", "The defect's levels aren't settled, since at a charge of +2 a run didn't finish or didn't settle.", "The study goes on without counting those runs of the defect, so none of the numbers below is settled. That leaves no calculated state at a charge of +2, though one there may be stable. It may lie far lower, so any formation energy below may be far too high, and any charge beyond those that were calculated is a guess. As the Fermi level rises through the gap, the defect's charge goes from +1 to 0. (+1/0) isn't settled: at a charge of 0, not every starting structure settled in the search for a distortion that traps its electron. It isn't known whether the defect can turn negative.", "At a charge of +1, it has 2 O at 2.28 Å, 2 H at 2.67 Å and 4 Br at 2.92 to 3.24 Å, where Rb had 2 O at 2.88 Å, 2 H at 2.99 Å and 4 Br at 3.45 to 3.51 Å.", "Formation energy, not settled: 2.30 eV with the Fermi level in mid-gap (−0.23 eV at the valence-band top and 4.64 eV or less at the conduction-band bottom), under the conditions of growth that favour the defect most, with chemical potentials, counted from the elements at 0 K, of −3.85 eV for Yb and 0.00 eV for Rb, in equilibrium with H₂ gas at 1000 K and 1 bar, solid RbOH from the Materials Project and solid RbYbO₂ from the Materials Project. Where the energy is below zero, the defect would form until it had moved the Fermi level. These energies put the crystal 9 meV per atom above its competing phases of other formulas, which is within the functional's error, so it is taken as level with them, which narrows the chemical potentials' range or fixes them.", "At a charge of +2 at least one starting structure didn't settle, or rearranged the whole cell, and is left out. It didn't settle on every site, so a lower one may have been missed. Where Yb has a partly filled d or f shell, its levels are less sure, since r²SCAN misplaces such a shell. Spin–orbit coupling is left out, though it is strong in the f shell of Yb.", "These further numbers aren't settled. With a calculated band mass of 0.4 free-electron masses, a hydrogen-like model would bind the electron at a charge of 0 by roughly 0.18 eV."]}, "run_times": {"this_property": ["Our DFT code, r²SCAN single point, 2 runs (10 atoms): 7 s (36 k-points) and 13 s (144 k-points) on 4 vCPUs (AMD EPYC).", "Our DFT code, r²SCAN single point with band energies (10 atoms, 36 k-points, bands at 96 k-points): 9 s on 16 vCPUs (AMD EPYC).", "Our DFT code, r²SCAN single point with band energies (10 atoms, 36 k-points, bands at 37 k-points): 7 s on 4 vCPUs (AMD EPYC).", "Our DFT code, HSE06 single point with band energies (10 atoms, 30 k-points, bands at 3 k-points): 73 s on 16 vCPUs (Intel Xeon).", "Our DFT code, r²SCAN single point with band energies (10 atoms, 80 k-points, bands at 4 k-points): 9 s on 4 vCPUs (Intel Xeon).", "Our DFT code, r²SCAN DFPT Γ-point phonons, permittivity and Born charges with their ground state (10 atoms, 36 k-points, further k-points of its own for the field's response): 23 s on 16 vCPUs (Intel Xeon).", "pydefect, finite-size charge corrections, 10 runs: 2 to 4 s each on 4 vCPUs (AMD EPYC), summing to 28 s.", "Its runs, timed or not, include those on the perfect crystal, and any on an element, but not those behind its hull of competing phases."]}}